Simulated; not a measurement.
{"formula": "AgCuHgGeS4", "space_group": "I-4", "property": "point defect", "of": {"defect": "Cu vacancy"}, "method": {"name": "HSE06 supercell at one k-point, with the atoms held where r²SCAN left them after a search in PBEsol, and corrected for its size", "program": "VASP 6.6.1, with our DFT code for the band gap and the permittivities, and pydefect 0.10.1 for the correction", "known_error": "This sort of defect wasn't checked systematically, but donors' levels deeper than 0.1 eV were 0.3 eV from measured ones on average, and anion vacancies' 0.5 eV."}, "notes": ["A shallow level's depth isn't the hybrid's own, since the model takes its mass and permittivity from the study in r²SCAN.", "The remaining notes are on the crystal's structure and ground state.", "r²SCAN puts Cu's and Ag's filled d levels too high, so such a compound's gap is typically 0.6 to 1.1 eV too narrow, and can close."], "caution": "Some of these results are doubtful; see the notes after them.", "structure": {"cell": {"a": 5.632, "c": 10.804}, "sites": [["Ag", "2a", 0, 0, 0], ["Cu", "2b", 0, 0, 0.5], ["Hg", "2c", 0, 0.5, 0.25], ["Ge", "2d", 0, 0.5, 0.75], ["S", "8g", 0.2051, 0.2579, 0.6237]], "relaxed_in": "r²SCAN", "starting_structure": "a calculated one from the Open Quantum Materials Database"}, "values": {"host_band_gap_eV": 1.04, "stable_charges": [0, -1], "transition_levels": [{"charges": "0/-1", "above_valence_band_eV": 0.04, "below_conduction_band_eV": 0.99, "kind": "shallow acceptor"}]}, "ground_state": {"method": "r²SCAN", "program": "our DFT code", "energy_above_hull_meV_per_atom": 6, "magnetic_order": "none"}, "notes_on_the_results": {"notes": ["Charges from +1 to −1 were calculated, in a supercell of 48 atoms whose images lie 10.4 Å apart. There, at one mean-value k-point, away from Γ, VASP relaxed six defect structures with PBEsol, and then, with r²SCAN, the best at each charge that the defect held. A relaxation stops, often at its first step in the second functional, once it is predicted to gain under 4 meV more in the first or 8 meV in the second, and that gain is counted. One that runs out of steps may have up to 50 meV left. The size correction (after Kumagai and Oba) uses a static permittivity of 11.8 to 16.1 by axis, from our DFT code's perturbation theory with r²SCAN. That functional gives this crystal a direct gap of only 0.28 eV, so the permittivity is a rough one, from a coarse k-mesh that avoids the points of high symmetry.", "VASP then ran HSE06 on two of the defect's structures and on the perfect cell, with the atoms held. Those are the states that were stable in r²SCAN or might become so, and the hybrid hasn't tested any other charge. The valence-band top is the perfect cell's highest level, moved by r²SCAN's step from its k-point to the true top, and the gap of 1.0 eV is HSE06's by our DFT code. These values leave out spin–orbit coupling, which narrows the ground state's gap by 0.03 eV.", "As the Fermi level rises through the gap, the defect's charge goes from 0 to −1. (0/−1) is shallow: no deeper state of its hole was found, and a hydrogen-like model with a calculated band mass of 0.69 free-electron masses binds it by roughly 0.045 eV. No positive state was found to be stable in the gap.", "Counting from the valence-band top, the study from r²SCAN's energies, in the same gap, has (0/−1) shallow, about 0.045 eV from the valence-band top by a hydrogen-like model.", "At a charge of −1, its 4 nearest S (at first 2.29 Å away) move about 0.05 Å inwards.", "In HSE06 some of the charge is in a band at a charge of 0, so that state is left out.", "These further numbers aren't settled. A state at a charge of 0 isn't counted, since some of the charge is in a band. If it is counted, then by HSE06's own states, at 0 and −1, (0/−1) lies 0.10 eV above the valence-band top. The energy of so spread a hole depends on the cell. At its one k-point, the perfect crystal's highest filled level lies 0.10 eV below the valence-band top, and the hole gains up to 0.13 eV by exchange with itself."]}, "run_times": {"this_property": ["Our DFT code, r²SCAN single point (8 atoms, 4×4×4 k-mesh): 8 s on 4 vCPUs (Intel Xeon Platinum 8488C).", "Our DFT code, HSE06 single point with band energies (8 atoms, 5×5×5 k-mesh, bands at 1 k-point): 70 s on 16 vCPUs (AMD EPYC).", "Our DFT code, r²SCAN single point with band energies (8 atoms, 5×5×5 k-mesh, bands at 4 k-points): 10 s on 4 vCPUs (AMD EPYC).", "Our DFT code, r²SCAN DFPT permittivity and Born charges with their ground state (8 atoms, 4×4×4 k-mesh): 6.6 min on 4 vCPUs (AMD EPYC).", "Our DFT code, r²SCAN DFPT Γ-point phonons with their ground state (8 atoms, 4×4×4 k-mesh): 6.0 min on 16 vCPUs (AMD EPYC).", "pydefect, finite-size charge corrections, 6 runs: 1 to 3 s each on 4 vCPUs (AMD EPYC), summing to 9 s.", "Its runs, timed or not, include those on the perfect crystal, and the semilocal search for the defect's structures."]}}